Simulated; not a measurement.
{"formula": "Rb3KCr2Cl9", "space_group": "P-3m1", "property": "effective masses", "method": {"name": "r²SCAN+U+rVV10 without spin–orbit coupling or phonons, as the bare bands' conductivity masses, averaged over each edge's carriers at 300 K", "program": "The DFT code and BoltzTraP2 26.3.1", "known_error": "We have no test on magnets, whose masses depend strongly on the functional and the U."}, "notes": ["A carrier's mass is the harmonic mean over directions.", "The distance to the next band is the least at one k-point, among the states within 0.1 eV of the edge.", "The masses are averaged over magnetic domains.", "A density-of-states mass is that of one band with both spins which would hold as many carriers.", "The moments are held in their order, which a real crystal may have lost at 300 K. Another order, even of nearly the same energy, can halve or double a heavy mass.", "These masses can depend strongly on the U, and with the same U two codes differed by a quarter in one of our tests. Real carriers in such a crystal may hop as small polarons, which are left out.", "The remaining notes are on the crystal's structure and ground state.", "In our tests on five chlorides and bromides, the gap in r²SCAN with a U was up to 1.5 eV too narrow.", "r²SCAN+U+rVV10 can choose the wrong magnetic order, or give one to a crystal that really has none."], "caution": "Some of these results are doubtful; see the notes after them.", "structure": {"cell": {"a": 7.09, "c": 9.46}, "sites": [["Rb", "1a", 0, 0, 0], ["Rb", "2d", "1/3", "2/3", 0.3003], ["K", "1b", 0, 0, 0.5], ["Cr", "2d", "1/3", "2/3", 0.848], ["Cl", "3e", 0.5, 0, 0], ["Cl", "6i", 0.1747, 0.8253, 0.7083]], "relaxed_in": "r²SCAN+U+rVV10 (U = 1 eV on Cr)", "starting_structure": "a calculated one from the Alexandria database"}, "values": {"electron_mass_mₑ": 1.6, "electron_masses_by_direction_mₑ": {"in the ab plane": 1.4, "along c": 2.6}, "electron_density_of_states_mass_mₑ": 1.7, "effective_density_of_conduction_states_at_300_K_per_cm3": 5.8e+19, "conduction_bottom_at": "L", "distance_to_the_next_conduction_band_of_its_spin_eV": 0.05, "distance_to_the_conduction_bottom_of_the_other_spin_eV": 2.13, "hole_mass_mₑ": 1.9, "hole_masses_by_direction_mₑ": {"in the ab plane": 1.6, "along c": 2.6}, "hole_density_of_states_mass_mₑ": 1.5, "effective_density_of_valence_states_at_300_K_per_cm3": 4.7e+19, "valence_top_at": "L", "distance_to_the_next_valence_band_of_its_spin_eV": 1.66, "distance_to_the_valence_top_of_the_other_spin_eV": 2.11}, "ground_state": {"method": "r²SCAN+U+rVV10", "program": "dft", "energy_above_hull_meV_per_atom": 48, "magnetic_order": "ferromagnetic", "kind_of_order_is_decided_in_this_method": false}, "notes_on_the_results": {"notes": ["The gap of these bands, 0.32 eV, is well under HSE06's, 0.55, but HSE06 can overstate the gaps of such compounds, so either may be the nearer.", "The real crystal may be a metal, without these band edges.", "The remaining notes are on the crystal's structure and ground state.", "The magnetic order is undecided, since the lowest states are too close to rank with confidence.", "In its magnetic order, a distortion strains the crystal by up to 1.2% and shifts atoms by up to 0.04 Å, which is averaged out in the structure that is given."]}, "run_times": {"this_property": ["r²SCAN+U+rVV10 single point with band energies, 6 runs (15 atoms, 96 k-points, spin-polarised): from 34 s (bands at 46 k-points) to 75 s (bands at 320 k-points) on 16 vCPUs (Intel Xeon), summing to 5.8 min.", "BoltzTraP2, band interpolation and Boltzmann transport (15 atoms, 3 bands, 669 irreducible k-points): 30 s on 4 vCPUs (AMD EPYC).", "Together these used 95 vCPU-minutes."]}}